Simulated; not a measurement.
{"formula": "Tl2SnS3", "space_group": "C2/m", "property": "relaxed structure and ground state", "method": {"name": "rev-vdW-DF2", "program": "VASP 6.6.1", "in_general": "The crystal is relaxed with density functional theory in VASP, a plane-wave PAW code, using rev-vdW-DF2, a nonlocal van der Waals functional, with spin. DFT starts from a learned potential's guess (PET-MAD or PET-OMat) where that lies near the starting structure, and from the starting structure too where the guess goes far. A few collinear magnetic orders are tried wherever a moment survives, and the relaxation keeps the starting symmetry unless such an order lowers it. All this is at 0 K, for perfectly ordered crystals, without zero-point energy, spin–orbit coupling or a Hubbard U. VASP gives the energies, forces and stresses, and our own optimiser moves the atoms and the cell, with the stress corrected for the finite cutoff.", "caveats": ["Spin–orbit coupling, which is left out, may narrow or close this gap. In our tests on 202 insulators with thallium, pooled over methods from PBE and r²SCAN to hybrids and G₀W₀, it took 0.15 eV off the gap in the median, and up to 1.0."]}, "values": {"volume_Å3_per_atom": 27.56, "density_g_per_cm3": 6.26, "formation_energy_eV_per_atom": -0.433, "band_gap_eV": 0.73, "least_direct_gap_eV": 0.73, "magnetic_order": "none"}, "structure": {"cell": {"a": 23.062, "b": 3.885, "c": 7.399, "beta": 93.63}, "sites": [["Tl", "4i", 0.0086, 0, 0.2536], ["Tl", "4i", 0.1617, 0, 0.786], ["Sn", "4i", 0.3493, 0, 0.7224], ["S", "4i", 0.2181, 0, 0.281], ["S", "4i", 0.4102, 0, 0.4731], ["S", "4i", 0.4139, 0, 0.9891]], "relaxed_in": "rev-vdW-DF2", "starting_structure": "a measured one from the Crystallography Open Database", "before_relaxation": {"space_group": "C2/m", "cell": {"a": 23.052, "b": 3.837, "c": 7.386, "beta": 94.04}, "sites": [["Tl", "4i", 0.0059, 0, 0.2525], ["Tl", "4i", 0.1636, 0, 0.7875], ["Sn", "4i", 0.3509, 0, 0.7188], ["S", "4i", 0.2141, 0, 0.288], ["S", "4i", 0.4106, 0, 0.472], ["S", "4i", 0.413, 0, 0.9884]]}}, "measured": ["Measured at an unlisted temperature: a = 23.052 Å, b = 3.837 Å, c = 7.386 Å and β = 94.04° (Monatshefte für Chemie 115, 1133, 1984; COD 1540278). The relaxed volume is 1.5% larger. In the measured cell, the relaxed fractional coordinates put every atom within 0.11 Å of its measured place."], "notes_on_the_results": {"notes": ["Relaxed Tl₂SnS₃: space group C2/m, 12 atoms in the primitive cell, 27.56 Å³ per atom, 6.26 g/cm³", "Neighbours: Tl1 has 8 S at 3.26 to 3.47 Å and 2 Tl at 3.69 and 3.75 Å [TlS₈ cube]. Tl2 has 6 S (2 at 3.13, 2 at 3.15 and 2 at 3.45 Å) [1 more S at 3.81 Å]. Sn has 4 S (1 at 2.39, 1 at 2.40 and 2 at 2.49 Å) [SnS₄ tetrahedron, angles 103 to 113°]. S1 has 2 Sn at 2.49 Å (103° apart) and 2 Tl at 3.45 Å. S2 has 1 Sn at 2.39 Å and 6 Tl (2 at 3.13, 2 at 3.30 and 2 at 3.47 Å). S3 has 1 Sn at 2.40 Å and 6 Tl (2 at 3.15, 2 at 3.26 and 2 at 3.44 Å). The shortest Tl–Sn distance is 3.80 Å and Sn–Sn 3.88 Å.", "Formation energy: −0.433 eV per atom, from hcp Tl (space group P6_3/mmc), grey Sn (space group Fd-3m) and orthorhombic S₈ (space group Fddd).", "Magnetism: no moments survive from a start with parallel spins.", "Band gap (rev-vdW-DF2): 0.73 eV, direct, at Γ. Spin–orbit coupling, which is left out, may narrow or close this gap. In our tests on 202 insulators with thallium, pooled over methods from PBE and r²SCAN to hybrids and G₀W₀, it took 0.15 eV off the gap in the median, and up to 1.0."]}, "run_times": {"this_calculation": ["VASP, rev-vdW-DF2 single point (12 atoms, 25 k-points, spin-polarised, light settings): 89 s on 16 vCPUs (AMD EPYC).", "The learned potential PET-OMat, finite-difference Hessian to precondition DFT's relaxation, 2 runs (12 atoms): 8 to 9 s each on 4 vCPUs (AMD EPYC).", "VASP, rev-vdW-DF2 relaxation, 2 runs (12 atoms): 6.3 min (60 k-points, 3 steps) and 10 min (36 k-points, 7 steps) on 16 vCPUs (AMD EPYC).", "VASP, rev-vdW-DF2 single point with band energies (12 atoms, 60 k-points, bands at 160 k-points): 8.1 min on 16 vCPUs (Intel Xeon).", "Together these used 7.0 vCPU-hours."]}}